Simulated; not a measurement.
{"material": "amorphous SiO₂/largely crystalline HfO₂ with an oxide layer of 75% Yb and 25% Sr", "family": "dipole layers between amorphous silica and largely crystalline hafnia", "design": {"dopant": "Yb", "codopant": "Sr", "share": 25}, "added_cations_1e14_per_cm2": {"Sr": 1.81, "Yb": 5.44}, "method": "Learned potentials made this structure. NEP89 quenched the two films, and PET-MAD relaxed them, and then, with every mass set to 25 u, melted the middle of the stack at 5000 K, held it at 3200 K for 4.5 ps, cooled it to 1400 K in 9 ps and then to 100 K, and relaxed it. r²SCAN in VASP at 420 eV (PAW, Γ point, dipole correction) then relaxed it for up to 12 steps, towards 0.12 eV/Å. Atoms tagged 0 stayed where the potentials put them, and those tagged 2 moved as one body. A threshold shift is the vacuum step of a blank, which is the same stack with a layer of HfO₂, less this stack's. The learned potential is poor for open 4f shells, so it melted Lu in place of Yb, and only the DFT relaxation tells the two apart. There Yb is trivalent, with its 4f electrons held in the core, so their levels are left out of the gap. Our DFT code has no PAW file of Eu, Gd or Yb with 4f in the core, so VASP calculated these cells. The undoped ones are our DFT code's.", "check_against_measurements": "This method missed its check: for six elements, differences between mean shifts were 0.32 V off, where 0.25 was allowed and predicting no change gives 0.44. That supports a large change's direction, and not its size. The other quantities are unchecked. Measured with Sr alone, in other stacks: the most negative of five caps of unknown dose (Kirsch et al., Applied Physics Letters, 2008), whose shifts were 0.25 to 0.6 V in size (Sivasubramani et al., VLSI Symposium 2007). No measured shift was compared for Yb.", "limits": "There is no silicon channel, gate metal or fixed charge, and the layer was put at the interface by hand. The potentials have no explicit long-range electrostatics. PET-MAD's energies favour large dipoles more than r²SCAN's do, so it probably exaggerates differences between layers. The slab's free faces can set its gap. The melt's height is fixed by an assumed volume for each oxide, which the added thickness mostly repeats.", "note": "This is one small glass. Its step scatters from glass to glass by 0.6 to 1.2 V, depending on the layer, so only the mean of many is a prediction. A state's shares are of its weight inside VASP's PAW spheres, and another division would give other shares.", "zero_of_the_shifts": "The blank only adds HfO₂ to HfO₂, which should shift nothing, yet its vacuum step lies 0.26 ± 0.05 V from that of the stack with no layer, for an unknown cause. So the zero of these shifts is unsure by about that much, and those from the blank were mostly more negative than the measured ones.", "threshold_shift_of_all_cells_V": {"mean": -0.468, "standard_error": 0.078, "cells": 127, "mean_from_the_stack_with_no_layer": -0.205}, "r2SCAN": {"vacuum_step_hafnia_less_silica_eV": -0.481, "slab_gap_eV": 3.86, "highest_filled_state_shares": {"Si": 0.0, "O": 0.95, "Hf": 0.0, "Yb": 0.03, "Sr": 0.02}, "lowest_empty_state_shares": {"Si": 0.0, "O": 0.15, "Hf": 0.85, "Yb": 0.0, "Sr": 0.0}, "threshold_shift_V": -1.54, "largest_force_left_eV_per_angstrom": 0.258, "dopants": {"Sr": {"effective_coordination_number": 5.05, "oxygen_bond_angstrom": 2.525, "share_of_its_oxygens_on_Si": 0.92, "share_of_its_oxygens_on_Hf": 0.08}, "Yb": {"effective_coordination_number": 4.99, "oxygen_bond_angstrom": 2.178, "share_of_its_oxygens_on_Si": 0.56, "share_of_its_oxygens_on_Hf": 0.52}}, "Si_O_Si_bridges": 40, "oxygens_on_one_Si": 16, "O_O_bonds": 0}, "structure_from_the_learned_potentials": {"cell_angstrom": [10.5, 10.5, 29.0], "elements": "Si O O Si O O Si O O O O O O O O O O O Si Si O Si O O O O Si Si O O Si O O Si Si O Si O Si Si O O O O Si Si O O O O O O O Si Si O O O Si Si Si O O Si O O O Si O O O Si O Hf Hf O Hf O O O Hf O O Hf O O O O O O Hf Hf Hf O O O O Hf O Hf Hf O O Hf Hf O O Hf O Hf Hf O Hf O Hf O Hf O O O O O Hf O O Hf O O O Hf O O O O O O O O O O O Hf O Hf Yb Yb O O Yb O Yb Yb Sr Yb O O Sr O O O O O O", "tags": "1101100101110010011011110110010001000101000001111001001000110110100010101112221221122122211212112222111212211222211211112211221211212112212211121111111111111111111", "positions_angstrom": [[5.113, 9.62, 10.942], [3.754, 6.76, 9.615], [6.627, 9.704, 5.32], [7.083, 4.169, 14.224], [5.555, 3.003, 11.697], [6.718, 4.893, 7.514], [4.509, 2.993, 8.227], [5.897, 2.892, 9.018], [7.6, 8.615, 7.612], [10.415, 9.322, 18.091], [5.312, 5.55, 11.224], [6.541, 7.324, 9.599], [5.556, 5.339, 5.176], [1.045, 4.351, 5.837], [3.944, 9.883, 9.824], [8.348, 3.036, 8.177], [1.243, 9.675, 5.451], [7.446, 4.48, 10.22], [1.346, 6.44, 13.804], [0.204, 8.68, 6.227], [4.939, 8.093, 11.503], [2.563, 1.071, 15.216], [2.948, 5.439, 18.97], [0.077, 2.024, 13.012], [4.457, 6.346, 7.296], [7.931, 2.872, 14.43], [5.17, 6.912, 10.416], [7.862, 9.688, 6.397], [9.864, 2.401, 6.14], [2.316, 3.396, 12.448], [4.021, 10.445, 8.336], [7.293, 3.114, 5.729], [2.915, 6.08, 5.203], [0.761, 2.117, 9.489], [3.371, 5.82, 8.359], [4.822, 3.277, 6.647], [7.117, 3.914, 8.757], [0.041, 0.749, 9.043], [1.555, 5.878, 6.093], [6.337, 4.348, 11.48], [3.652, 4.265, 8.776], [3.831, 10.454, 5.216], [1.917, 5.953, 7.674], [3.85, 1.557, 8.426], [6.113, 4.17, 6.175], [0.038, 8.317, 11.91], [0.167, 5.311, 13.779], [7.356, 4.725, 12.681], [6.453, 9.817, 10.04], [1.891, 1.73, 6.069], [5.171, 9.845, 7.355], [1.911, 1.668, 10.667], [8.015, 0.734, 6.885], [0.844, 2.901, 6.574], [1.05, 2.555, 11.912], [9.223, 9.119, 5.719], [2.683, 10.059, 7.501], [0.941, 3.118, 8.187], [10.375, 9.609, 9.275], [7.373, 8.721, 9.228], [2.395, 0.167, 6.014], [1.39, 7.463, 12.508], [2.826, 2.586, 18.756], [8.362, 2.306, 6.706], [0.682, 9.177, 10.608], [4.749, 7.971, 5.297], [0.517, 7.113, 5.836], [4.431, 6.442, 5.682], [8.836, 9.261, 9.635], [0.293, 8.938, 7.834], [0.093, 3.124, 10.621], [5.069, 9.499, 5.756], [9.495, 7.266, 11.348], [6.685, 2.279, 19.702], [9.05, 0.521, 18.147], [3.788, 9.278, 22.004], [4.906, 7.53, 22.293], [6.27, 0.527, 23.765], [2.846, 5.882, 13.973], [3.787, 5.784, 22.004], [4.903, 0.529, 22.29], [3.956, 4.444, 16.437], [8.162, 5.733, 18.136], [7.569, 9.272, 23.394], [3.788, 2.281, 22.002], [10.339, 7.546, 20.153], [9.038, 5.776, 22.005], [6.315, 2.273, 21.807], [8.713, 0.523, 23.816], [7.666, 7.578, 19.847], [9.031, 7.667, 18.251], [2.32, 9.277, 23.398], [1.172, 5.998, 19.58], [3.464, 4.031, 23.817], [1.836, 10.203, 14.756], [5.243, 4.056, 20.146], [8.713, 4.021, 23.814], [4.903, 4.032, 22.29], [8.718, 7.525, 23.822], [7.566, 2.272, 23.391], [4.022, 0.715, 18.407], [4.608, 7.362, 16.01], [1.648, 2.418, 15.412], [2.318, 2.279, 23.393], [5.518, 5.679, 15.988], [1.022, 4.029, 23.766], [9.04, 9.272, 22.004], [1.042, 9.282, 19.721], [5.55, 5.674, 18.028], [10.157, 7.524, 22.296], [10.153, 4.024, 22.291], [1.069, 9.268, 21.813], [7.568, 5.774, 23.394], [2.356, 0.28, 19.506], [6.481, 9.318, 19.656], [3.47, 7.532, 23.824], [1.172, 2.078, 19.703], [9.033, 7.796, 16.252], [5.346, 2.265, 18.153], [5.171, 0.6, 20.196], [6.316, 9.271, 21.809], [6.276, 7.525, 23.767], [4.155, 3.986, 18.389], [2.244, 7.821, 19.192], [6.272, 4.028, 23.765], [2.318, 5.78, 23.396], [3.404, 0.682, 16.545], [1.065, 2.273, 21.809], [7.829, 4.008, 19.974], [9.263, 3.931, 18.332], [6.316, 5.775, 21.808], [3.636, 1.657, 14.083], [1.066, 5.773, 21.811], [0.227, 4.056, 19.963], [10.497, 2.112, 18.176], [3.464, 0.531, 23.815], [9.037, 2.272, 22.001], [7.794, 9.334, 18.056], [1.026, 7.524, 23.772], [1.022, 0.529, 23.766], [10.341, 0.506, 20.172], [6.752, 5.764, 19.725], [5.18, 7.447, 20.121], [10.154, 0.524, 22.291], [9.877, 2.276, 15.062], [9.717, 5.906, 15.714], [7.682, 0.53, 19.84], [4.839, 10.485, 12.224], [4.08, 7.426, 18.274], [0.976, 7.32, 15.13], [10.358, 9.246, 15.189], [3.136, 3.827, 14.52], [3.532, 8.495, 14.056], [3.915, 1.844, 12.017], [5.443, 4.262, 14.395], [7.467, 5.444, 15.219], [9.535, 5.082, 11.628], [0.12, 6.038, 17.923], [9.708, 3.935, 16.397], [4.939, 9.395, 18.277], [9.43, 0.503, 16.126], [10.017, 9.19, 13.152], [8.005, 2.339, 18.065]]}, "structure_after_r2SCAN": {"cell_angstrom": [10.5, 10.5, 29.0], "elements": "Si O O Si O O Si O O O O O O O O O O O Si Si O Si O O O O Si Si O O Si O O Si Si O Si O Si Si O O O O Si Si O O O O O O O Si Si O O O Si Si Si O O Si O O O Si O O O Si O Hf Hf O Hf O O O Hf O O Hf O O O O O O Hf Hf Hf O O O O Hf O Hf Hf O O Hf Hf O O Hf O Hf Hf O Hf O Hf O Hf O O O O O Hf O O Hf O O O Hf O O O O O O O O O O O Hf O Hf Yb Yb O O Yb O Yb Yb Sr Yb O O Sr O O O O O O", "tags": "1101100101110010011011110110010001000101000001111001001000110110100010101112221221122122211212112222111212211222211211112211221211212112212211121111111111111111111", "positions_angstrom": [[5.122, 9.656, 10.935], [3.746, 6.781, 9.608], [6.627, 9.704, 5.32], [7.429, 4.722, 14.191], [5.952, 3.124, 11.88], [6.718, 4.893, 7.514], [4.509, 2.993, 8.227], [5.878, 2.923, 9.069], [7.6, 8.615, 7.612], [10.876, 9.945, 18.1], [5.336, 5.538, 11.136], [6.54, 7.372, 9.598], [5.556, 5.339, 5.176], [1.045, 4.351, 5.837], [3.965, 9.85, 9.803], [8.348, 3.036, 8.177], [1.243, 9.675, 5.451], [7.554, 4.559, 10.163], [1.642, 6.779, 13.778], [0.204, 8.68, 6.227], [4.972, 8.131, 11.51], [2.972, 1.516, 15.289], [3.418, 6.073, 19.004], [0.393, 2.314, 13.083], [4.457, 6.346, 7.296], [8.424, 3.524, 14.357], [5.162, 6.947, 10.41], [7.862, 9.688, 6.397], [9.864, 2.401, 6.14], [2.626, 3.565, 12.358], [4.021, 10.445, 8.336], [7.293, 3.114, 5.729], [2.915, 6.08, 5.203], [0.805, 2.169, 9.531], [3.371, 5.82, 8.359], [4.822, 3.277, 6.647], [7.117, 3.914, 8.757], [0.043, 0.817, 9.063], [1.555, 5.878, 6.093], [6.54, 4.53, 11.484], [3.652, 4.265, 8.776], [3.831, 10.454, 5.216], [1.917, 5.953, 7.674], [3.85, 1.557, 8.426], [6.113, 4.17, 6.175], [0.241, 8.543, 11.944], [0.482, 5.632, 13.856], [7.508, 5.208, 12.596], [6.479, 9.864, 10.052], [1.891, 1.73, 6.069], [5.171, 9.845, 7.355], [2.008, 1.751, 10.653], [8.015, 0.734, 6.885], [0.844, 2.901, 6.574], [1.312, 2.742, 11.895], [9.223, 9.119, 5.719], [2.683, 10.059, 7.501], [0.941, 3.118, 8.187], [10.395, 9.668, 9.258], [7.387, 8.757, 9.235], [2.395, 0.167, 6.014], [1.633, 7.694, 12.414], [3.308, 3.207, 18.835], [8.362, 2.306, 6.706], [0.779, 9.269, 10.531], [4.749, 7.971, 5.297], [0.517, 7.113, 5.836], [4.431, 6.442, 5.682], [8.866, 9.268, 9.622], [0.293, 8.938, 7.834], [0.252, 3.274, 10.648], [5.069, 9.499, 5.756], [9.609, 7.487, 11.59], [7.151, 2.908, 19.698], [9.513, 1.144, 18.18], [4.291, 9.921, 21.995], [5.409, 8.173, 22.284], [6.774, 1.17, 23.757], [3.156, 6.244, 13.939], [4.29, 6.426, 21.996], [5.406, 1.172, 22.282], [4.307, 4.998, 16.453], [8.598, 6.361, 18.113], [8.072, 9.915, 23.385], [4.291, 2.924, 21.994], [10.817, 8.187, 20.16], [9.542, 6.419, 21.996], [6.818, 2.916, 21.798], [9.216, 1.166, 23.807], [8.136, 8.19, 19.85], [9.504, 8.286, 18.294], [2.824, 9.92, 23.389], [1.641, 6.632, 19.59], [3.967, 4.674, 23.808], [2.224, 10.66, 14.826], [5.718, 4.704, 20.141], [9.216, 4.664, 23.806], [5.406, 4.674, 22.282], [9.221, 8.168, 23.813], [8.069, 2.915, 23.383], [4.487, 1.334, 18.461], [4.955, 7.884, 15.998], [2.068, 2.883, 15.409], [2.821, 2.922, 23.384], [5.864, 6.217, 15.996], [1.525, 4.672, 23.758], [9.543, 9.915, 21.995], [1.508, 9.916, 19.721], [5.991, 6.273, 17.991], [10.66, 8.167, 22.287], [10.656, 4.667, 22.283], [1.572, 9.91, 21.805], [8.071, 6.416, 23.385], [2.81, 0.908, 19.518], [6.966, 9.947, 19.664], [3.973, 8.174, 23.815], [1.63, 2.7, 19.71], [9.47, 8.399, 16.296], [5.792, 2.896, 18.166], [5.652, 1.243, 20.205], [6.82, 9.914, 21.801], [6.779, 8.168, 23.758], [4.596, 4.605, 18.416], [2.684, 8.448, 19.164], [6.775, 4.67, 23.756], [2.821, 6.422, 23.388], [3.772, 1.191, 16.646], [1.568, 2.916, 21.8], [8.293, 4.652, 19.972], [9.723, 4.563, 18.384], [6.819, 6.417, 21.8], [4.082, 2.047, 14.162], [1.569, 6.416, 21.802], [0.699, 4.683, 19.984], [10.958, 2.745, 18.186], [3.967, 1.173, 23.807], [9.54, 2.915, 21.992], [8.283, 9.956, 18.1], [1.53, 8.167, 23.763], [1.525, 1.172, 23.758], [10.812, 1.131, 20.173], [7.206, 6.393, 19.712], [5.662, 8.062, 20.112], [10.657, 1.166, 22.283], [10.322, 2.883, 15.115], [10.0, 6.467, 15.722], [8.144, 1.163, 19.845], [4.831, 10.568, 12.189], [4.532, 8.064, 18.291], [1.297, 7.784, 15.022], [10.709, 9.79, 15.178], [3.564, 4.253, 14.554], [3.773, 8.868, 14.061], [4.222, 2.073, 12.102], [5.808, 4.687, 14.466], [7.785, 6.053, 15.124], [9.78, 5.268, 11.727], [0.544, 6.622, 17.976], [10.075, 4.54, 16.445], [5.424, 10.027, 18.308], [9.856, 1.089, 16.145], [10.402, 9.565, 13.138], [8.475, 2.958, 18.1]]}, "run_times": ["melt and quench of 2 cells with the learned potential PET-MAD, 64 runs (163 atoms): 2,283 to 5,986 s each on 4 vCPUs (AMD EPYC, Intel Xeon).", "r²SCAN relaxation in VASP, 127 runs (163 atoms): 1,312 to 5,011 s each on 16 vCPUs (AMD EPYC, Intel Xeon).", "HSE06 single point in VASP, 4 runs (163 atoms): 970 to 1,998 s each on 16 vCPUs (AMD EPYC)."]}